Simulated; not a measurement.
{"formula": "LiTi2CoIr2Al2", "space_group": "P-4m2", "property": "electric field gradients and quadrupole couplings", "method": {"name": "r²SCAN", "program": "dft", "known_error": "These runs use the DFT code's usual PAW data, as the ground state did."}, "notes": ["The gradients are for atoms at rest. Vzz is the tensor's principal value of largest size. A coupling is the size of eQVzz/h, for the isotope's tabulated quadrupole moment Q (Stone, IAEA, INDC(NDS)-0833, 2021). A site's number counts its element's sites in the structure's order.", "Spin–orbit coupling is left out, which can move the gradients at and beside Ir. In our tests it moved some heavy elements' by next to nothing, and Bi's in Bi₂Se₃ by over half.", "The gradients are those of the magnetic state, whose order, uneven filling of the orbitals or slight distortion can give a site a gradient or an asymmetry that the structure's symmetry forbids. Where it makes a site's atoms differ, the largest is given. An NQR line leaves out the hyperfine field of that order, which would split it.", "The remaining notes are on the crystal's structure and ground state.", "r²SCAN puts the magnetic metals Cr, Fe and Co too low in energy beside many of their compounds, so one that has been made can seem unstable, most of all where that element is among its competing phases.", "r²SCAN can give a metal moments that are too large, or that the real one lacks, and can choose the wrong order."], "caution": "Some of these results are doubtful; see the notes after them.", "values": {"sites": {"Li": {"Vzz_1e21_V_per_m2": 0.0}, "Ti": {"Vzz_1e21_V_per_m2": -1.6, "asymmetry": 0.98, "isotope": "49Ti", "quadrupole_coupling_size_MHz": 9.56, "highest_NQR_line_MHz": 1.84}, "Co": {"Vzz_1e21_V_per_m2": 0.07, "asymmetry": 0.0, "isotope": "59Co", "quadrupole_coupling_size_MHz": 0.728, "highest_NQR_line_MHz": 0.156}, "Ir1": {"Vzz_1e21_V_per_m2": 10.3, "asymmetry": 0.0, "Vzz_axis": "along c", "isotope": "191Ir", "quadrupole_coupling_size_MHz": 202, "highest_NQR_line_MHz": 101}, "Ir2": {"Vzz_1e21_V_per_m2": -15.7, "asymmetry": 0.0, "Vzz_axis": "along c", "isotope": "191Ir", "quadrupole_coupling_size_MHz": 309, "highest_NQR_line_MHz": 155}, "Al": {"Vzz_1e21_V_per_m2": 0.19, "asymmetry": 0.76, "isotope": "27Al", "quadrupole_coupling_size_MHz": 0.676, "highest_NQR_line_MHz": 0.186}}}, "structure": {"cell": {"a": 4.26, "c": 6.046}, "sites": [["Li", "1a", 0, 0, 0], ["Ti", "2g", 0, 0.5, 0.2527], ["Co", "1c", 0.5, 0.5, 0.5], ["Ir", "1b", 0.5, 0.5, 0], ["Ir", "1d", 0, 0, 0.5], ["Al", "2g", 0, 0.5, 0.7481]], "relaxed_in": "r²SCAN", "starting_structure": "a calculated one from the Open Quantum Materials Database"}, "ground_state": {"method": "r²SCAN", "program": "dft", "energy_above_hull_meV_per_atom": 6, "magnetic_order": "antiferromagnetic"}, "notes_on_the_results": {"notes": ["By Löwdin's projections in the DFT code, Ir1's d orbitals hold 8.12 electrons, and dxy + dx²−y² − (dxz + dyz)/2 − dz² is +0.07, with z along the axis of Vzz; Ir2's d orbitals hold 8.08 electrons, and dxy + dx²−y² − (dxz + dyz)/2 − dz² is −0.07, with z along the axis of Vzz. These counts move charge from anions to cations, so they compare only between sites with like neighbours, and to about 0.03 electron. A positive imbalance makes Vzz more positive, but uneven p orbitals, which aren't counted, often outweigh it.", "At Li, Vzz is under 0.005 in size, and is counted as zero.", "The gradient at Ir1 and Ir2 is less sure than the known error says.", "At Ti, Co and Al, a coarser mesh of k-points may change the gradient by up to a quarter, or by 0.04 × 10²¹ V/m² where it is small.", "Where the asymmetry is near 1, Vzz's sign and axis say little."]}, "run_times": {"this_property": ["r²SCAN single point with electric field gradients (16 atoms, 864 k-points, spin-polarised): 5.0 min on 4 vCPUs (Intel Xeon).", "r²SCAN single point with electric field gradients on a coarser k-mesh as a check (16 atoms, 392 k-points, spin-polarised): 2.6 min on 4 vCPUs (Intel Xeon).", "r²SCAN single point (16 atoms, 384 k-points, spin-polarised): 34 s on 16 vCPUs (AMD EPYC).", "Together these used 40 vCPU-minutes."]}}